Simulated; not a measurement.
{"formula": "Sc5PSe5", "space_group": "C2/m", "property": "band gap", "method": {"name": "HSE06, without phonons or spin–orbit coupling", "program": "dft", "known_error": "In our tests HSE06 closed several narrow gaps, of up to 0.3 eV, and an optical one of 0.75 eV. A zero can also be false where the real crystal has a lower symmetry."}, "notes": ["The calculation keeps the crystal's symmetry, so it could miss a gap that needs orbitals or charges to order, or atoms to pair."], "structure": {"cell": {"a": 12.124, "b": 5.411, "c": 7.622, "beta": 108.44}, "sites": [["Sc", "2a", 0, 0, 0], ["Sc", "4i", 0.341, 0, 0.6744], ["Sc", "4i", 0.3429, 0, 0.1675], ["P", "2b", 0, 0.5, 0], ["Se", "2d", 0, 0.5, 0.5], ["Se", "4i", 0.1687, 0, 0.8342], ["Se", "4i", 0.1703, 0, 0.3339]], "relaxed_in": "r²SCAN", "starting_structure": "a calculated one from the Alexandria database"}, "values": {"band_gap_eV": 0.0}, "ground_state": {"method": "r²SCAN", "program": "dft", "energy_above_hull_meV_per_atom": 4, "band_gap_eV": 0.0, "magnetic_order": "none"}, "run_times": {"this_property": ["HSE06 single point with band energies (11 atoms, 75 k-points, bands at 9 k-points): 5.2 min on 16 vCPUs (AMD EPYC)."]}}